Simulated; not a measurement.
{"formula": "Ba3Sn2P4", "space_group": "P2_1/c", "property": "point defect", "of": {"defect": "Se on P's site", "site": ["P", "4e", 0.0694, 0.6793, 0.1989]}, "method": {"name": "DD-RSH-CAM supercell at one k-point, with the atoms held where r²SCAN+rVV10 left them after a search in PBEsol, and corrected for its size", "program": "VASP 6.6.1, with our DFT code for the band gap and the permittivities, and pydefect 0.10.1 for the correction", "known_error": "Seventeen donors' levels were 0.19 eV from measured ones on average, but the six deeper than 0.1 eV were 0.4 off and the worst 1.7."}, "notes": ["Charges from +1 to −1 were calculated, in a supercell of 108 atoms whose images lie 13.1 Å apart. There, at one mean-value k-point, away from Γ, VASP relaxed twelve defect structures with PBEsol, and then, with r²SCAN+rVV10, the best at each charge that the defect held. A relaxation stops, often at its first step in the second functional, once it is predicted to gain under 4 meV more in the first or 8 meV in the second, and that gain is counted. One that runs out of steps may have up to 50 meV left. The size correction (after Kumagai and Oba) uses a static permittivity of 16.8 to 18.2 by axis. Of three sites it is on the one that is lowest at a charge of +1, by 0.61 and 0.65 eV in PBEsol. Its other charges were started only there, and on another site its levels may differ. Of the four sites that P has, only three were calculated.", "VASP then ran DD-RSH-CAM on four of the defect's structures and on the perfect cell, with the atoms held. Those are the states that were stable in r²SCAN or might become so, and the hybrid hasn't tested any other charge. The valence-band top is the perfect cell's highest level, moved by r²SCAN's step from its k-point to the true top, and the gap of 1.4 eV is DD-RSH-CAM's by our DFT code. These values leave out spin–orbit coupling, which hardly changes the ground state's gap. DD-RSH-CAM's share of exact exchange falls from 100% at short range to 11% at long range, which is the inverse of the crystal's electronic permittivity, and is half way between at 0.4 Å.", "Only the nearest neighbours are listed, so longer bonds may be left out."], "caution": "Some of these results are doubtful; see the notes after them.", "structure": {"cell": {"a": 7.906, "b": 19.331, "c": 7.878, "beta": 112.82}, "sites": [["Ba", "4e", 0.1813, 0.1955, 0.0515], ["Ba", "4e", 0.233, 0.0614, 0.5481], ["Ba", "4e", 0.2968, 0.688, 0.9302], ["Sn", "4e", 0.2276, 0.5055, 0.5542], ["Sn", "4e", 0.3542, 0.6203, 0.413], ["P", "4e", 0.0268, 0.5571, 0.7099], ["P", "4e", 0.0694, 0.6793, 0.1989], ["P", "4e", 0.4421, 0.1897, 0.8166], ["P", "4e", 0.4688, 0.072, 0.2811]], "relaxed_in": "r²SCAN+rVV10", "starting_structure": "a measured one from the Crystallography Open Database"}, "values": {"host_band_gap_eV": 1.43, "stable_charges": [1, -1], "further_charges_may_be_stable": true, "transition_levels": [{"charges": "+1/-1", "above_valence_band_eV": 1.38, "below_conduction_band_eV": 0.05}]}, "ground_state": {"method": "r²SCAN+rVV10", "program": "our DFT code", "energy_above_hull_meV_per_atom": 0, "magnetic_order": "none"}, "notes_on_the_results": {"notes": ["As the Fermi level rises through the gap, the defect's charge goes from +1 to −1. (+1/−1) lies 1.38 eV above the valence-band top and 0.05 eV below the conduction-band bottom. It takes more than one electron at once, but there the charge 0 lies 0.03 eV higher by a hydrogen-like estimate, so near that a negative U isn't shown.", "Counting from the valence-band top, the study from r²SCAN+rVV10's energies, in HSE06's gap of 1.3 eV, has (+1/−1) at 1.28 eV. That puts (+1/−1) 0.07 eV below HSE06's conduction-band bottom.", "At a charge of +1, it has 1 Sn at 2.68 Å, where P had 1 Sn at 2.50 Å. At a charge of −1, it has 5 Ba at 3.10 to 3.40 Å and 1 Sn at 3.10 Å, where P had 1 Sn at 2.50 Å and 5 Ba at 3.25 to 3.33 Å, and lies 0.5 Å off the site.", "The level (+1/−1) lies so near the conduction-band bottom that the charge −1 may not be stable.", "The remaining notes are on the crystal's structure and ground state.", "At its size, the gap in r²SCAN+rVV10 is typically 20 to 40% too narrow, by our tests, and can be under half the real one."]}, "run_times": {"this_property": ["Our DFT code, r²SCAN DFPT permittivity and Born charges with their ground state (36 atoms, 24 k-points, further k-points of its own for the field's response): 3.0 min on 16 vCPUs (AMD EPYC).", "Our DFT code, RPA@r²SCAN dielectric matrix at one q-point with its ground state (36 atoms, 1 k-point, 4,629 empty bands, 100 eV screening cutoff): 9.2 min on 16 vCPUs (Intel Xeon).", "Our DFT code, DD-RSH-CAM single point (36 atoms, 6 k-points): 3.9 min on 32 vCPUs (Intel Xeon).", "Our DFT code, DD-RSH-CAM's screened stand-in single point with band energies (36 atoms, 6 k-points, bands at 2 k-points): 9.2 min on 32 vCPUs (Intel Xeon).", "Our DFT code, r²SCAN single point (36 atoms, 10 k-points): 37 s on 4 vCPUs (AMD EPYC).", "Our DFT code, r²SCAN single point (36 atoms, 48 k-points): 29 s on 16 vCPUs (AMD EPYC).", "Our DFT code, r²SCAN single point with band energies, 3 runs (36 atoms, 10 k-points): from 17 s (bands at 10 k-points) to 42 s (bands at 43 k-points) on 16 vCPUs (AMD EPYC), summing to 78 s.", "Our DFT code, HSE06 single point with band energies (36 atoms, 6 k-points, bands at 3 k-points): 5.1 min on 32 vCPUs (AMD EPYC).", "Our DFT code, r²SCAN single point with band energies (36 atoms, 20 k-points, bands at 4 k-points): 21 s on 16 vCPUs (AMD EPYC).", "Our DFT code, r²SCAN DFPT Γ-point phonons, permittivity and Born charges with their ground state (36 atoms, 24 k-points, further k-points of its own for the field's response): 8.5 min on 16 vCPUs (AMD EPYC).", "pydefect, finite-size charge corrections, 28 runs: 2 to 11 s each on 4 vCPUs (AMD EPYC), summing to 2.2 min.", "Its runs, timed or not, include those on the perfect crystal, and the semilocal search for the defect's structures."]}}